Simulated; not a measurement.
{"formula": "RbTmP4O12", "space_group": "P2_1/c", "property": "band gap", "method": {"name": "HSE06, without phonons or spin–orbit coupling", "program": "our DFT code"}, "notes": ["HSE06's band edges were sought on its k-mesh, at points where the ground state's bands lie at or near their edges, and where its own levels pointed to a narrower gap. So a place that symmetry doesn't fix is usually taken from those bands, and is only rough.", "Real 4f levels can lie within the gap, and absorb light below it.", "Coordinates of k are in the reciprocal axes of the conventional cell.", "The remaining notes are on the crystal's structure and ground state.", "Tm is calculated as trivalent, with its 4f electrons held in the core, so their moment and levels are left out. Its PAW file is pslibrary's, regenerated with an added f projector that was set by agreement with VASP.", "Tm's empty 4f level may really lie below the conduction band, and narrow the gap."], "structure": {"cell": {"a": 10.199, "b": 8.793, "c": 12.685, "beta": 124.13}, "sites": [["Rb", "4e", 0.2331, 0.0629, 0.0428], ["Tm", "4e", 0.3158, 0.7278, 0.8176], ["P", "4e", 0.0248, 0.0241, 0.2802], ["P", "4e", 0.1985, 0.6128, 0.0247], ["P", "4e", 0.3272, 0.1708, 0.3685], ["P", "4e", 0.3906, 0.0919, 0.7424], ["O", "4e", 0.0364, 0.5508, 0.9011], ["O", "4e", 0.0737, 0.5868, 0.7191], ["O", "4e", 0.1349, 0.5933, 0.3016], ["O", "4e", 0.1555, 0.1571, 0.3455], ["O", "4e", 0.1634, 0.7146, 0.0997], ["O", "4e", 0.269, 0.0469, 0.5967], ["O", "4e", 0.2807, 0.2102, 0.756], ["O", "4e", 0.2973, 0.6727, 0.9818], ["O", "4e", 0.3719, 0.0256, 0.3367], ["O", "4e", 0.4249, 0.5427, 0.325], ["O", "4e", 0.4317, 0.2437, 0.4949], ["O", "4e", 0.4745, 0.6773, 0.7429]], "relaxed_in": "r²SCAN", "starting_structure": "a calculated one from the Materials Project"}, "values": {"band_gap_eV": 7.58, "gap_type": "indirect, but nearly direct", "valence_top_at": "near k = (0.2, 0.11, 0.27)", "conduction_bottom_at": "Γ", "least_direct_gap_eV": 7.59, "least_direct_gap_at": "Γ"}, "ground_state": {"method": "r²SCAN", "program": "our DFT code", "energy_above_hull_meV_per_atom": 0, "band_gap_eV": 6.44, "magnetic_order_without_4f_moments": "none"}, "notes_on_the_results": {"notes": ["At their nearest, the two edges' k-points lie 0.28 Å⁻¹ apart."], "on_the_method": {"known_error": "In our tests on 19 crystals other than halides to which it gave over 6 eV, HSE06 missed the measured gap, mostly an edge of absorption, by 0.65 eV on average, and was usually too narrow."}}, "run_times": {"this_property": ["Our DFT code, HSE06 single point with band energies (72 atoms, 8 k-points, bands at 5 k-points): 9.8 min on 32 vCPUs (AMD EPYC)."]}}